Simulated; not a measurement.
{"formula": "Ta3NbAu", "space_group": "P-1", "property": "relaxed structure and formation energy", "method": {"name": "r²SCAN", "program": "our DFT code", "known_error": "On alloys and other crystals with few anions or none in our tests, it missed measured formation enthalpies by 0.05 eV per atom and volumes by 1.5% on average. Its competing phases and elements may have used any of our builds. Put on one zero, their energies agreed within 0.13 meV per atom in nine of ten, but about one magnetic run in fifty ended in another state."}, "notes": ["A learned potential took the relaxation's first steps, and DFT finished it. No distortion of lower symmetry was looked for, except any that an order of spins or orbitals brings, so the crystal may be unstable against one.", "The values with spin–orbit coupling rest on a further run, with no atom moved. All the others leave it out. In our tests on six compounds, our DFT code and VASP differed by 0.01 eV per atom on average in the coupling's effect on the formation energy.", "The hull is built from a list of measured and predicted phases of these elements, in the same method. Most of those were relaxed by a learned potential and then loosely by DFT, which in a few left the potential's cell as it was.", "In our tests the cohesive energies of 22 transition metals missed by 0.4 eV per atom on average, and a compound carries its elements' errors in proportion.", "The states at the Fermi level are averaged over about 0.1 eV.", "A label such as Ta1 counts that element's sites, in the structure's order.", "The formation energy is relative to bcc Ta, bcc Nb and fcc Au.", "Our list of phases has no other structure of this formula, so none was compared."], "structure": {"cell": {"a": 5.414, "b": 5.59, "c": 7.193, "alpha": 67.27, "beta": 76.81, "gamma": 62.57}, "sites": [["Ta", "2i", 0.0404, 0.2488, 0.4055], ["Ta", "2i", 0.1439, 0.7431, 0.1983], ["Ta", "2i", 0.2426, 0.2555, 0.0134], ["Nb", "2i", 0.3499, 0.754, 0.8004], ["Au", "2i", 0.452, 0.2511, 0.614]], "relaxed_in": "r²SCAN", "before_relaxation": {"source": "a calculated one from the Alexandria database", "space_group": "P-1", "cell": {"a": 5.448, "b": 5.614, "c": 7.227, "alpha": 67.38, "beta": 76.87, "gamma": 62.66}, "sites": [["Ta", "2i", 0.0395, 0.2496, 0.405], ["Ta", "2i", 0.144, 0.7431, 0.1977], ["Ta", "2i", 0.2424, 0.256, 0.0128], ["Nb", "2i", 0.3488, 0.7526, 0.8023], ["Au", "2i", 0.4533, 0.2488, 0.6125]]}}, "values": {"formation_energy_eV_per_atom": -0.016, "energy_above_hull_meV_per_atom": 88, "cohesive_energy_eV_per_atom": 6.76, "band_gap_eV": 0.0, "states_at_fermi_level_per_eV_per_atom": 0.89, "unenhanced_sommerfeld_coefficient_mJ_per_K2_per_mol_of_atoms": 2.11, "density_g_per_cm3": 15.55, "volume_Å3_per_atom": 17.79, "magnetic_order": "none", "formation_energy_with_spin_orbit_eV_per_atom": -0.036, "band_gap_with_spin_orbit_eV": 0.0, "states_at_fermi_level_with_spin_orbit_per_eV_per_atom": 0.89, "dimensions_of_bonding": 3, "is_polar": false, "nearest_neighbours_Å": {"Ta–Ta": 2.76, "Ta–Nb": 2.8, "Ta–Au": 2.82}, "neighbours": {"Ta1": "7 Ta (4 at 2.78 to 2.83 and 3 at 3.29 to 3.46 Å), 4 Au at 2.82 to 3.19 Å and 3 Nb (1 at 2.85, 1 at 3.22 and 1 at 3.29 Å)", "Ta2": "8 Ta at 2.81 to 3.46 Å, 3 Nb (1 at 2.81, 1 at 2.85 and 1 at 2.86 Å) and 3 Au (1 at 2.84, 1 at 3.19 and 1 at 3.31 Å)", "Ta3": "8 Ta at 2.76 to 3.33 Å, 4 Nb at 2.80 to 3.46 Å and 2 Au at 2.84 and 3.13 Å", "Nb": "10 Ta at 2.80 to 3.46 Å, 3 Au (1 at 2.83, 1 at 2.94 and 1 at 3.34 Å) and 1 Nb at 3.25 Å", "Au": "9 Ta at 2.82 to 3.31 Å, 3 Nb (1 at 2.83, 1 at 2.94 and 1 at 3.34 Å) and 1 Au at 2.85 Å"}, "lowest_mixture_of_other_formulas": [{"formula": "Ta8Au", "space_group": "I4/mmm", "share_of_atoms": 0.546, "formation_energy_eV_per_atom": -0.062, "structure_is_from": "Alexandria"}, {"formula": "Ta2NbAu2", "space_group": "I4/mmm", "share_of_atoms": 0.255, "formation_energy_eV_per_atom": -0.18, "structure_is_from": "OQMD"}, {"formula": "TaNb12Au3", "space_group": "Pmmm", "share_of_atoms": 0.199, "formation_energy_eV_per_atom": -0.121, "structure_is_by_analogy": true}], "energy_above_that_mixture_meV_per_atom": 88}, "notes_on_the_results": {"notes": ["No lower state came from starting with parallel or opposed spins."]}, "run_times": {"relaxation_and_ground_state": ["The learned potential PET-MAD, first guess at the structure, which DFT may not use (10 atoms): 9 s on 4 vCPUs (AMD EPYC).", "Our DFT code, r²SCAN single point (10 atoms, 60 k-points, spin-polarised): 20 s on 4 vCPUs (AMD EPYC).", "Our DFT code, r²SCAN single point, 18 runs: from 7 s (10 atoms, 210 k-points, light settings) to 30 s (20 atoms, 120 k-points, spin-polarised, light settings) on 16 vCPUs (AMD EPYC), summing to 5.2 min.", "Our DFT code, r²SCAN relaxation (10 atoms, 245 k-points, 7 steps): 23 s on 16 vCPUs (AMD EPYC).", "Our DFT code, r²SCAN single point with band energies (10 atoms, 280 k-points, bands at 682 k-points): 25 s on 16 vCPUs (AMD EPYC).", "Our DFT code, r²SCAN single point with density of states (10 atoms, 120 k-points, 960-point k-mesh for the density of states): 14 s on 16 vCPUs (AMD EPYC).", "Our DFT code, r²SCAN+SOC single point with density of states (10 atoms, 120 k-points, 960-point k-mesh for the density of states): 98 s on 16 vCPUs (AMD EPYC).", "Together these used 2.1 vCPU-hours."]}}